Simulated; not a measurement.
{"reaction": "[Hf(OH)₄(H₂O)₂] + H₂O₂ ⇌ [Hf(HO₂)(OH)₃(H₂O)₂] + H₂O", "what": "Exchange of hydroxide, oxide or water for H₂O₂, to give Hf(IV) with 1 × peroxide, at a net charge of 0", "ligand": {"name": "peroxide", "as_a_neutral_molecule": "H₂O₂", "SMILES_without_its_movable_protons,_and_with_its_donors_numbered": "[O-:1][O-:2]"}, "about": "An equilibrium in water at 25 °C and infinite dilution, of the sort that decides what wet etches, cleans and polishes dissolve and keep in solution. A complex here has one central atom, and is given in its lowest form found, with whatever number of bound waters that has. Ions and ligands are crossed to fill series, so many of these species would really precipitate, polymerise or react further, or form too slowly to be seen, and none of that is considered.", "series": ["Exchange of hydroxide, oxide or water for H₂O₂, to give M(IV) with 1 × peroxide, at a net charge of 0", "Exchange of hydroxide, oxide or water for L, with a charge of 0, to give Hf(IV) with 1 × L, at a net charge of 0", "Exchange of hydroxide, oxide or water for H₂O₂, to give Hf(IV) with n × peroxide, at a net charge of 0", "Exchange of hydroxide, oxide or water for H₂O₂, to give Hf(IV) with 1 × peroxide, at a net charge of q"], "method": {"solvent": "There are two models of the water, both inside a continuum. The fuller one gives each solute 12 explicit outer waters, beyond any that are bound to its centre. The other has no outer waters. The continuum has no hydrogen bonds, and hydrates small or highly charged ions too weakly, so without outer waters a reaction that neutralises charge is often too favourable by many powers of ten.", "structures": "The learned potential OrbMol-v2, with a cheap continuum and corrections from DFT, searched the number of bound waters, the donors, the protons' places, the shape and the conformation. The lowest forms were then relaxed in B3LYP-D4 by PySCF, in C-PCM water with SMD's radii, with def2-SVP on H to F, def2-TZVP on heavier atoms (less the main groups' f functions), and diffuse functions on N, chalcogens and halogens. They were ranked by their free energy in ωB97M-V, the main method, less 8 kJ/mol for each bound water, which is our estimate of its gain from outer waters. The lowest was given outer waters, as were any close second and any likely form with one or two more bound waters, which may last only among outer ones. The lowest of those was then taken, by that method and the potential's vibrations, or by DFT's own where those were in doubt. It's used in every method. The model with no outer waters uses the form from which that cluster was begun, which needn't be its own lowest. Except under its clusters, a species is described below as it is with no outer waters.", "outer_waters": "The learned potential searched about 250 arrangements of the outer waters on that form, and B3LYP-D4 relaxed the whole of the likeliest cluster in which the solute keeps its protons and ligands. Its vibrations are from one-sided differences of DFT's forces, less the potential's estimate of their anharmonic error. A solute X has the chemical potential of X(H₂O)₁₂, less that of (H₂O)₁₂ at a twelfth of the liquid's concentration. One minimum so stands for the liquid's many arrangements. Bound waters may come off as it relaxes, which leaves more than 12 outer ones, and those further ones are subtracted at water's own chemical potential. The solute's conformation isn't searched again among the waters, so it may keep an inner hydrogen bond that they would really open. A free ligand, or an ion with only water's ligands, usually has the mean of two or three independent searches. Any CCSD(T) value with outer waters is ωB97M-V's, plus what CCSD(T) changes in the reaction without them, in which each proton is for this counted as H₃O⁺ less H₂O. There is none if a species has another form among the waters.", "free_energies": "All methods share the terms for nuclear motion: a rigid rotor with B3LYP-D4's unscaled harmonic vibrations, from differences of its forces, with Grimme's free-rotor entropy for modes under about 100 cm⁻¹. Small imaginary wavenumbers, which waters' nearly free turns often give, count as real. The terms include the spin's multiplicity and the symmetry number, which for a complex and its clusters is that of its donors on the nearest ideal polyhedron, halved if it's chiral and its ligand isn't. A linear complex has the whole molecule's, if that is larger. Other forms, conformers and orbital degeneracy aren't counted. Solutes are at 1 mol/L, and water is the pure liquid.", "stand_ins": "So it searched again, with a closed-shell element standing in for the centre, for the outer waters of [Hf(OH)₄(H₂O)₂], and for the outer waters of [Hf(HO₂)(OH)₃(H₂O)₂]. DFT relaxed both results with the real element, and the second was taken if it was clearly lower or a new form.", "energies": "Final energies are single points by PySCF, in the def2-TZVPD basis with density fitting, in SMD's continuum of water at 25 °C, with SMD18's radii for Br and I and at least 2 Å for each metal. Elements past Kr have def2's scalar-relativistic core potentials, and there is no other relativity, no spin–orbit coupling and no counterpoise correction. The second continuum is C-PCM, with 1.2 times the van der Waals radii (1.32 Å for H, and at least 2.4 Å for metals) and no surface tensions. The values in a vacuum are on the same structures. There most ions with two or more negative charges don't bind their last electrons, which only the basis holds in. CCSD(T) is a composite estimate of its basis limit in a vacuum, with ωB97M-V's solvation energy added: Hartree–Fock in quadruple zeta, MP2's correlation extrapolated from triple and quadruple zeta (both by PySCF), and Psi4's DLPNO-CCSD(T) less its local MP2 in triple zeta, with its normal cut-offs, but for a tight one on pairs and looser ones on triples. The bases are jun-cc-pV(n+d)Z for H, B to F and Al to Cl, cc-pwCVnZ for the d block, and aug-cc-pwCVnZ less its highest diffuse shell for the heavier p block, with core potentials from Cu on. The d block's outer cores and the heavier p block's d shells are correlated, and other cores are frozen. On 14 small reactions of ours, the local approximation was 0.014 eV (0.6% of their mean size) from canonical CCSD(T) on average, and at most 0.04 eV (3%), and bound every complex a little too weakly.", "water": "With outer waters, a water molecule's chemical potential is the step from (H₂O)₁₂ to (H₂O)₁₃, by the means of about 16 searches of each. Without them, it's that of one molecule in the continuum, at 55.34 mol/L.", "properties": "Charges, spins and Wiberg's bond orders are of ωB97M-V's orbitals in SMD, in intrinsic atomic orbitals that are built on the free atoms' Hartree–Fock orbitals. The frontier levels are that calculation's too, where the lowest empty one is often a diffuse state, and the dipole is about the centre of mass.", "tests": "Of 464 species that were searched again with twice the starts, 13 came out over 14 kJ/mol lower with outer waters, which is 2.5 powers of ten in a constant, and 13 as much higher. The largest fall was 25 kJ/mol. Of 925 searches of outer waters on ions that had several, 1 ended over 25 kJ/mol above their middle one, or the lower of two. Such a stray is left out, but wouldn't be noticed in a complex with a ligand, which nearly always has only one. In 189 reactions with no outer waters, ωB97M-V/def2-QZVPPD was 2.9 kJ/mol from the main method on average (4.2% of their free energies' mean size). In 189 reactions with no outer waters, ωB97M-V by Psi4 was 0.9 kJ/mol from the main method on average (1.3% of their free energies' mean size).", "runs": "The runs below include those on rival forms, whose warnings needn't apply to the forms that are used."}, "results": [{"model": "with 12 outer waters", "equation": "[Hf(OH)₄(H₂O)₂] + H₂O₂ ⇌ [Hf(HO₂)(OH)₃(H₂O)₂] + H₂O", "known_error": "We found too few measured constants of this sort to check it. As a rough guide, this is the check of our binding constants. Against 553 binding constants that were measured, or follow from measured constants, ωB97M-V's values with 12 outer waters were 2.5 powers of ten off on average (50% of their mean size), with a mean error of +1.8.", "scatter": "Independent searches of one solute's outer waters scatter by about 6 kJ/mol, which here is a standard deviation of about 1.3 in the value.", "log₁₀ K of exchange": {"ωB97M-V": 4.4, "PBE0-D3(BJ)": 4.5, "r²SCAN-D4": 5.4, "CCSD(T)": 5.1}, "agreement": "The 4 methods agree in sign, and span 1.0, or 23% of ωB97M-V's value. They share the structures and the model of the water, whose errors aren't in that spread."}, {"model": "with no outer waters", "equation": "[Hf(OH)₄(H₂O)₂] + H₂O₂ ⇌ [Hf(HO₂)(OH)₃(H₂O)₂] + H₂O", "known_error": "We found too few measured constants of this sort to check it. As a rough guide, this is the check of our binding constants. Against 553 binding constants that were measured, or follow from measured constants, ωB97M-V's values with no outer waters were 9.3 powers of ten off on average (185% of their mean size), with a mean error of +9.3.", "log₁₀ K of exchange": {"ωB97M-V": 0.3, "PBE0-D3(BJ)": -0.3, "r²SCAN-D4": 1.1, "LC-ωPBE-D3(BJ)": -0.6, "CCSD(T)": 1.0}, "agreement": "The 5 methods differ in sign, and span 1.7. They share the structures and the model of the water, whose errors aren't in that spread.", "in_another_continuum": {"ωB97M-V in C-PCM": 0.1}}], "free_energy's_parts_kJ_per_mol": {"ωB97M-V energy in a vacuum": -38.3, "ωB97M-V SMD solvation": 17.6, "B3LYP-D4 nuclear motion, with spin and symmetry": 19.0, "total with no outer waters": -1.7, "ωB97M-V change to the model with outer waters": -23.2, "total with 12 outer waters": -24.9}, "species": [{"species": "[Hf(OH)₄(H₂O)₂]", "spin": "singlet", "coordination_number": 6, "shape": "distorted octahedral", "opposite_each_other": ["H₂O and OH", "H₂O and OH", "OH and OH"], "bonds_to_the_centre": [{"donor": "OH", "B3LYP-D4_lengths_Å": [2.021, 2.024, 2.038, 2.04], "ωB97M-V_bond_orders": [0.82, 0.81, 0.76, 0.76]}, {"donor": "H₂O", "B3LYP-D4_lengths_Å": [2.356, 2.368], "ωB97M-V_bond_orders": [0.29, 0.28]}], "ωB97M-V_charges_e": {"Hf": 1.69, "H₂O, on average": 0.17, "OH, on average": -0.51}, "most_positive_proton": {"on": "O", "ωB97M-V_charge_e": 0.435, "B3LYP-D4_bond_length_Å": 0.971}, "ωB97M-V_levels_eV": {"highest filled": -10.552, "lowest empty": 0.599}, "ωB97M-V_dipole_D": 15.72, "ωB97M-V_SMD_solvation_energy_kJ_per_mol": -217.2, "CCSD_T1_diagnostic": 0.015, "B3LYP-D4_zero_point_energy_kJ_per_mol": 253.5, "symmetry_number": 2, "searched": {"relaxations by the learned potential": 264, "constitutions ranked by DFT": 9, "forms that DFT began to relax": 6}, "other_forms": [{"form": "[Hf(OH)₄(H₂O)]", "spin": "singlet", "shape": "trigonal bipyramidal", "donors": {"OH": 4, "H₂O": 1}, "free_energy_above_it_with_no_outer_waters_kJ_per_mol": {"ωB97M-V": 10.7, "PBE0-D3(BJ)": 4.7, "r²SCAN-D4": 11.2, "LC-ωPBE-D3(BJ)": 7.1}}], "its_clusters_with_outer_waters": [{"hydrogen_bonds_given_to_the_outer_waters": 7, "hydrogen_bonds_taken_from_them": 5, "ωB97M-V_charge_on_them_e": 0.03, "B3LYP-D4_bonds_to_the_centre_Å": {"OH": [1.998, 2.036, 2.067, 2.097], "H₂O": [2.283, 2.369]}, "ωB97M-V_chemical_potential_less_that_with_no_outer_waters_kJ_per_mol": -18.2}, {"hydrogen_bonds_given_to_the_outer_waters": 8, "hydrogen_bonds_taken_from_them": 5, "ωB97M-V_charge_on_them_e": 0.0, "B3LYP-D4_bonds_to_the_centre_Å": {"OH": [2.013, 2.021, 2.071, 2.114], "H₂O": [2.293, 2.334]}, "ωB97M-V_chemical_potential_less_that_with_no_outer_waters_kJ_per_mol": -17.4}, {"hydrogen_bonds_given_to_the_outer_waters": 6, "hydrogen_bonds_taken_from_them": 4, "ωB97M-V_charge_on_them_e": 0.13, "B3LYP-D4_bonds_to_the_centre_Å": {"OH": [2.0, 2.057, 2.061, 2.087], "H₂O": [2.28, 2.326]}, "ωB97M-V_chemical_potential_less_that_with_no_outer_waters_kJ_per_mol": -18.5}]}, {"species": "H₂O₂", "spin": "singlet", "the_ligands'_movable_protons_are_on": {"O": 2}, "most_positive_proton": {"on": "O", "ωB97M-V_charge_e": 0.427, "B3LYP-D4_bond_length_Å": 0.975}, "ωB97M-V_most_negative_donor's_charge_e": -0.43, "ωB97M-V_levels_eV": {"highest filled": -11.226, "lowest empty": 1.436}, "ωB97M-V_dipole_D": 2.77, "ωB97M-V_SMD_solvation_energy_kJ_per_mol": -37.8, "CCSD_T1_diagnostic": 0.012, "B3LYP-D4_zero_point_energy_kJ_per_mol": 68.7, "symmetry_number": 2, "searched": {"relaxations by the learned potential": 88, "constitutions ranked by DFT": 1, "forms that DFT began to relax": 1}, "its_clusters_with_outer_waters": [{"hydrogen_bonds_given_to_the_outer_waters": 2, "hydrogen_bonds_taken_from_them": 3, "ωB97M-V_charge_on_them_e": 0.06, "ωB97M-V_chemical_potential_less_that_with_no_outer_waters_kJ_per_mol": 17.4}, {"hydrogen_bonds_given_to_the_outer_waters": 2, "hydrogen_bonds_taken_from_them": 3, "ωB97M-V_charge_on_them_e": 0.05, "ωB97M-V_chemical_potential_less_that_with_no_outer_waters_kJ_per_mol": 14.0}, {"hydrogen_bonds_given_to_the_outer_waters": 2, "hydrogen_bonds_taken_from_them": 3, "ωB97M-V_charge_on_them_e": 0.04, "ωB97M-V_chemical_potential_less_that_with_no_outer_waters_kJ_per_mol": 11.1}]}, {"species": "[Hf(HO₂)(OH)₃(H₂O)₂]", "spin": "singlet", "coordination_number": 7, "shape": "distorted pentagonal bipyramidal", "opposite_each_other": ["H₂O and O of HO₂", "H₂O and OH", "H₂O and OH of HO₂", "OH and OH"], "bonds_to_the_centre": [{"donor": "O of HO₂", "B3LYP-D4_lengths_Å": [2.1], "ωB97M-V_bond_orders": [0.57]}, {"donor": "OH of HO₂", "B3LYP-D4_lengths_Å": [2.311], "ωB97M-V_bond_orders": [0.28]}, {"donor": "OH", "B3LYP-D4_lengths_Å": [2.035, 2.038, 2.06], "ωB97M-V_bond_orders": [0.78, 0.77, 0.7]}, {"donor": "H₂O", "B3LYP-D4_lengths_Å": [2.337, 2.359], "ωB97M-V_bond_orders": [0.3, 0.28]}], "ωB97M-V_charges_e": {"Hf": 1.69, "HO₂": -0.47, "H₂O, on average": 0.18, "OH, on average": -0.52}, "the_ligands'_movable_protons_are_on": {"O, bound to the centre": 1}, "most_positive_proton": {"on": "O", "ωB97M-V_charge_e": 0.437, "B3LYP-D4_bond_length_Å": 0.971}, "ωB97M-V_levels_eV": {"highest filled": -10.283, "lowest empty": 0.624}, "ωB97M-V_dipole_D": 14.57, "ωB97M-V_SMD_solvation_energy_kJ_per_mol": -206.6, "CCSD_T1_diagnostic": 0.0158, "B3LYP-D4_zero_point_energy_kJ_per_mol": 268.5, "symmetry_number": 1, "searched": {"relaxations by the learned potential": 396, "constitutions ranked by DFT": 50, "forms that DFT began to relax": 12}, "other_forms": [{"form": "[Hf(O₂)(OH)₂(H₂O)₃]", "spin": "singlet", "shape": "pentagonal bipyramidal", "donors": {"O of O₂": 2, "OH": 2, "H₂O": 3}, "free_energy_above_it_with_no_outer_waters_kJ_per_mol": {"ωB97M-V": -3.5, "PBE0-D3(BJ)": -5.7, "r²SCAN-D4": -7.6, "LC-ωPBE-D3(BJ)": -3.7}}, {"form": "[Hf(HO₂)(OH)₃(H₂O)]", "spin": "singlet", "shape": "octahedral", "donors": {"O of HO₂": 1, "OH of HO₂": 1, "H₂O": 1, "OH": 3}, "the_ligands'_movable_protons_are_on": {"O, bound to the centre": 1}, "free_energy_above_it_with_no_outer_waters_kJ_per_mol": {"ωB97M-V": 2.3, "PBE0-D3(BJ)": -5.4, "r²SCAN-D4": 2.3, "LC-ωPBE-D3(BJ)": -2.8}}], "B3LYP-D4_harmonic_wavenumbers_cm⁻¹": "51 87 97 115 121 142 153 156 171 174 197 214 224 235 248 275 281 298 359 382 416 469 482 516 529 551 561 568 588 610 896 1266 1563 1572 3684 3746 3750 3816 3822 3827 3828 3852", "B3LYP-D4_atoms_Å": "Hf 0.000 0.000 0.000; O -0.627 -1.402 1.432; O -1.915 -0.890 0.940; O -1.645 1.103 -1.281; O -0.257 -1.162 -1.682; O 1.839 -0.588 0.641; O -0.256 1.696 1.100; O 1.324 1.334 -1.389; H -2.278 -1.627 0.411; H -1.702 0.798 -2.202; H -1.600 2.072 -1.324; H 0.249 -1.987 -1.714; H 2.616 -0.163 0.251; H -0.791 2.477 0.909; H 1.252 2.291 -1.238; H 1.193 1.205 -2.343", "forms_compared_with_outer_waters": {"about": "Each is from its own search, and as DFT left it. Their free energies are by ωB97M-V and the learned potential's vibrations, and are unsure by about 10 kJ/mol. ", "forms": [{"form": "[Hf(HO₂)(OH)₃(H₂O)₂]", "spin": "singlet", "shape": "pentagonal bipyramidal", "donors": {"O of HO₂": 1, "OH of HO₂": 1, "H₂O": 2, "OH": 3}, "the_ligands'_movable_protons_are_on": {"O, bound to the centre": 1}, "free_energy_kJ_per_mol": 0}, {"form": "[Hf(O₂)(OH)₂(H₂O)₃]", "spin": "singlet", "shape": "pentagonal bipyramidal", "donors": {"O of O₂": 2, "OH": 2, "H₂O": 3}, "free_energy_kJ_per_mol": 2}]}, "its_clusters_with_outer_waters": [{"hydrogen_bonds_given_to_the_outer_waters": 7, "hydrogen_bonds_taken_from_them": 6, "ωB97M-V_charge_on_them_e": 0.06, "B3LYP-D4_bonds_to_the_centre_Å": {"O of HO₂": [2.105], "OH of HO₂": [2.256], "OH": [2.068, 2.08, 2.088], "H₂O": [2.256, 2.316]}, "ωB97M-V_chemical_potential_less_that_with_no_outer_waters_kJ_per_mol": -36.1}], "the_first_cluster's_B3LYP-D4_atoms_Å": "Hf 0.000 0.000 0.000; O 0.002 -0.704 1.984; O -1.253 0.044 1.876; O -1.895 1.063 -0.801; O -1.008 -1.593 -0.851; O 1.879 -0.908 0.088; O 0.537 1.956 0.464; O 0.733 0.397 -2.097; H -1.973 -0.685 1.891; H -2.760 0.634 -0.574; H -1.947 2.025 -0.581; H -1.096 -2.403 -0.310; H 2.357 -0.995 -0.749; H 1.471 2.237 0.428; H 1.599 0.888 -2.184; H 0.081 0.829 -2.713; O 3.355 2.479 0.349; H 3.909 3.218 0.639; H 3.553 1.718 0.960; O -3.037 -1.820 1.798; H -3.516 -1.488 1.005; H -2.486 -2.575 1.492; O -1.264 3.652 -0.322; H -0.491 3.119 0.057; H -1.572 4.242 0.381; O 3.582 0.256 1.855; H 2.987 0.420 2.621; H 2.995 -0.227 1.216; O 3.092 1.642 -2.233; H 3.252 2.004 -1.325; H 3.097 2.412 -2.821; O 1.576 0.584 3.796; H 1.296 1.511 3.825; H 0.948 0.149 3.164; O -3.043 -1.733 -2.513; H -2.885 -1.134 -3.258; H -2.209 -1.681 -1.949; O -1.262 1.514 -3.526; H -1.101 2.485 -3.443; H -1.772 1.304 -2.718; O -0.870 4.206 -2.976; H 0.042 4.510 -3.102; H -0.975 4.110 -1.998; O -1.182 -3.771 1.002; H -1.347 -4.666 0.671; H -0.198 -3.696 1.112; O 1.529 -3.407 1.125; H 1.683 -2.493 0.763; H 1.896 -3.388 2.021; O -4.109 -0.460 -0.385; H -5.021 -0.138 -0.451; H -3.918 -0.939 -1.234"}], "run_times": ["a search by a learned potential (OrbMol-v2, with a cheap continuum), with single points by B3LYP-D4 in C-PCM water in PySCF, 4 runs (3 to 19 atoms): 18 to 225 s each on 8 vCPUs (AMD EPYC, Intel Xeon).", "relaxation of the likeliest forms by B3LYP-D4 in C-PCM water, in PySCF, 4 runs (18 to 19 atoms): 108 to 564 s each on 8 vCPUs (AMD EPYC, Intel Xeon).", "a search by a learned potential (OrbMol-v2, with a cheap continuum), with single points and forces by B3LYP-D4 in C-PCM water in PySCF, 3 runs (21 to 22 atoms): 214 to 507 s each on 8 vCPUs (AMD EPYC).", "relaxation of the likeliest forms by B3LYP-D4 in C-PCM water, in PySCF, 2 runs (3 to 4 atoms): 17 to 22 s each on 4 vCPUs (AMD EPYC).", "vibrations by B3LYP-D4 in C-PCM water, in PySCF, 3 runs (3 to 12 atoms): 5 to 464 s each on 4 vCPUs (AMD EPYC).", "def2-TZVPD single points in PySCF, in four functionals in SMD water, and in ωB97M-V also in C-PCM and a vacuum, 14 runs (3 to 19 atoms): 11 to 532 s each on 4 vCPUs (AMD EPYC, Intel Xeon).", "vibrations by B3LYP-D4 in C-PCM water, in PySCF, 4 runs (13 to 16 atoms): 164 to 249 s each on 16 vCPUs (AMD EPYC, Intel Xeon).", "a search for forms with more bound waters by a learned potential (OrbMol-v2, with a cheap continuum), with single points by B3LYP-D4 in C-PCM water in PySCF, 2 runs (19 to 21 atoms): 63 to 96 s each on 8 vCPUs (AMD EPYC, Intel Xeon).", "a search of outer waters by a learned potential (OrbMol-v2, with a cheap continuum), 8 runs (40 to 52 atoms): 575 to 911 s each on 32 vCPUs (AMD EPYC, Intel Xeon).", "relaxation with outer waters by B3LYP-D4 in C-PCM water, in PySCF, 13 runs (40 to 52 atoms): 251 to 1,146 s each on 16 vCPUs (AMD EPYC, Intel Xeon).", "a search of outer waters by a learned potential (OrbMol-v2, with a cheap continuum), with a closed-shell stand-in for the centre, 5 runs (51 to 52 atoms): 645 to 1,184 s each on 32 vCPUs (AMD EPYC, Intel Xeon).", "vibrations with outer waters by B3LYP-D4 in C-PCM water, in PySCF, 11 runs (40 to 52 atoms): 796 to 2,496 s each on 32 vCPUs (AMD EPYC, Intel Xeon).", "def2-TZVPD single points in PySCF, in three functionals in SMD water, 5 runs (51 to 52 atoms): 943 to 1,303 s each on 16 vCPUs (AMD EPYC, Intel Xeon).", "def2-TZVPD single points in PySCF, in three functionals in SMD water, 3 runs (40 atoms): 822 to 1,223 s each on 8 vCPUs (AMD EPYC)."]}